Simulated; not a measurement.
{"formula": "Nd3Te4", "space_group": "I-43d", "property": "relaxed structure and formation energy", "method": {"name": "r²SCAN+rVV10", "program": "our DFT code", "known_error": "On compounds with a large volume per atom in our tests, it missed measured formation enthalpies by 0.06 eV per atom and volumes by 1.7% on average. Its competing phases and elements may have used one too. Put on one zero, their energies agreed within 0.13 meV per atom in nine of ten, but about one magnetic run in fifty ended in another state."}, "notes": ["A learned potential took the relaxation's first steps, and DFT finished it. No distortion of lower symmetry was looked for, except any that an order of spins or orbitals brings, so the crystal may be unstable against one.", "The values with spin–orbit coupling rest on a further run, with no atom moved. All the others leave it out. In our tests on six compounds, our DFT code and VASP differed by 0.01 eV per atom on average in the coupling's effect on the formation energy. The coupling's change in the states at the Fermi level is from a coarse mesh of k-points, which in our tests left it up to 0.06 per eV per atom off.", "The hull is built from a list of measured and predicted phases of these elements, in the same method. Most of those were relaxed by a learned potential and then loosely by DFT, which in a few left the potential's cell as it was.", "The states at the Fermi level are averaged over about 0.1 eV.", "The formation energy is relative to double hcp Nd and trigonal Te.", "Our list of phases has no other structure of this formula, so none was compared.", "Nd is calculated as trivalent, with its 4f electrons held in the core, so their moment and levels are left out. Its PAW file is pslibrary's, regenerated with an added f projector that was set by agreement with VASP.", "Holding 4f in the core leaves false steps in formation energy from one lanthanide to the next. The energy above the hull mostly cancels these steps. A frozen 4f shell overstates the lanthanides' contraction.", "Its values with spin–orbit coupling are our DFT code's without it, plus the changes that VASP finds in r²SCAN, since our DFT code can't add it with our PAW files that hold 4f electrons in the core."], "structure": {"cell": {"a": 9.501}, "sites": [["Nd", "12a", 0.375, 0, 0.25], ["Te", "16c", 0.0743, 0.0743, 0.0743]], "relaxed_in": "r²SCAN+rVV10", "before_relaxation": {"source": "a measured one from the Crystallography Open Database", "space_group": "I-43d", "cell": {"a": 9.43}, "sites": [["Nd", "12a", 0.375, 0, 0.25], ["Te", "16c", 0.083, 0.083, 0.083]]}}, "values": {"formation_energy_eV_per_atom": -1.7, "energy_above_hull_meV_per_atom": 41, "band_gap_eV": 0.0, "states_at_fermi_level_per_eV_per_atom": 0.67, "unenhanced_sommerfeld_coefficient_mJ_per_K2_per_mol_of_atoms": 1.58, "density_g_per_cm3": 7.3, "volume_Å3_per_atom": 30.63, "magnetic_order_without_4f_moments": "none", "formation_energy_with_spin_orbit_eV_per_atom": -1.684, "band_gap_with_spin_orbit_eV": 0.0, "states_at_fermi_level_with_spin_orbit_per_eV_per_atom": 0.67, "dimensions_of_bonding": 3, "is_polar": false, "nearest_neighbours_Å": {"Nd–Te": 3.2}, "neighbours": {"Nd": "8 Te (4 at 3.20 and 4 at 3.38 Å)", "Te": "6 Nd (3 at 3.20 and 3 at 3.38 Å)"}, "lowest_mixture_of_other_formulas": [{"formula": "Nd5Te6", "space_group": "C2/m", "share_of_atoms": 0.524, "formation_energy_eV_per_atom": -1.739, "structure_is_from": "Alexandria"}, {"formula": "Nd2Te3", "space_group": "Pnma", "share_of_atoms": 0.476, "formation_energy_eV_per_atom": -1.743, "structure_is_from": "the Materials Project"}], "energy_above_that_mixture_meV_per_atom": 41}, "measured": ["Measured at an unlisted temperature: a = 9.430 Å (Inorganic Materials (USSR) 2, 1506, 1966; COD 1539507). The relaxed volume is 2.3% larger. In the measured cell, the relaxed fractional coordinates put every atom within 0.15 Å of its measured place.", "The measured magnetic order is ferromagnetic, at 1.5 K, by neutron diffraction, on a powder (Morozkin et al., Intermetallics, 2011). The calculation holds the 4f electrons of Nd in the core, and so leaves out their moments.", "The measured ordered moment of its Nd atoms is 2.4 μB, at 1.5 K, by neutron diffraction, on a powder (Morozkin et al., Intermetallics, 2011). The calculation holds the 4f electrons of Nd in the core, and so leaves out their moments.", "A real order can be non-collinear, or repeat over a longer distance than any of the few arrangements that are calculated.", "Measured: density 7.41 g/cm³ (cubic, theoretical density).", "Measured: volume 29.95 Å³/atom (diffraction)."], "notes_on_the_results": {"notes": ["Through its 8 Te, Nd shares faces with 8 Nd, edges with 4 Nd, and corners with 8 Nd.", "The relaxed crystal is itself among the listed phases, one from the Materials Project, and the Materials Project or the COD lists a sample in its space group.", "No lower state came from starting with parallel or opposed spins."]}, "run_times": {"relaxation_and_ground_state": ["Our DFT code, r²SCAN+rVV10 single point, 5 runs (14 atoms): from 18 s (108 k-points, light settings) to 39 s (6×6×6 k-mesh) on 4 vCPUs (AMD EPYC), summing to 2.0 min.", "Our DFT code, r²SCAN+rVV10 single point, 7 runs (spin-polarised, light settings): from 5 s (14 atoms, 5×5×5 k-mesh) to 1.7 min (28 atoms, 64 k-points) on 16 vCPUs, summing to 3.0 min.", "Our DFT code, r²SCAN+rVV10 relaxation (14 atoms, 5×5×5 k-mesh, 5 steps): 9 s on 16 vCPUs (AMD EPYC).", "Our DFT code, r²SCAN+rVV10 single point with band energies (14 atoms, 5×5×5 k-mesh, bands at 29 k-points): 8 s on 16 vCPUs (AMD EPYC)."]}}